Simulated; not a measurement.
{"formula": "SrInF5", "space_group": "C2/c", "property": "lattice thermal conductivity", "of": {"temperature_K": 300}, "method": {"name": "the phonons' Boltzmann equation with three-phonon, four-phonon and isotope scattering, and wave-like tunnelling between branches, on forces from r²SCAN", "program": "The DFT code, phono3py 4.13 and FourPhonon 1.3, with our own scripts for the force constants", "known_error": "In our tests near 300 K, some in PBEsol, crystals that were too anharmonic for this method or had imaginary modes came out at 0.3 to 4 times the measured value."}, "notes": ["The crystal is taken as perfectly ordered, and any mixing of its elements on one kind of site, as in a solid solution, would usually lower the conductivity, and greatly if their masses differ widely.", "An element's sites are numbered in the order in which the structure lists them.", "Wavevectors q are in the reciprocal axes of the conventional cell.", "The remaining notes are on the crystal's structure and ground state.", "The gap of a halide in r²SCAN is typically 25 to 35% too narrow, by our tests."], "caution": "Some of these results are doubtful; see the notes after them.", "values": {"conductivity_W_per_m_K": null}, "structure": {"cell": {"a": 9.679, "b": 6.948, "c": 8.185, "beta": 115.09}, "sites": [["Sr", "4e", 0, 0.4575, 0.25], ["In", "4a", 0, 0, 0], ["F", "4e", 0, 0.0839, 0.25], ["F", "8f", 0.0089, 0.2977, 0.9716], ["F", "8f", 0.2307, 0.0175, 0.6183]], "relaxed_in": "r²SCAN", "starting_structure": "a calculated one from the Alexandria database"}, "ground_state": {"method": "r²SCAN", "program": "dft", "energy_above_hull_meV_per_atom": 47, "magnetic_order": "none"}, "notes_on_the_results": {"notes": ["The conductivity isn't settled, since at 300 K the calculated widths of its phonons are on average 12.4% of their frequencies, and we trust this perturbation theory only up to 8%. Without four-phonon scattering, whose calculated rates are unsure once they are so high, the mean width would be 5.7%. The fitted force constants give no imaginary phonon.", "The solution itself came to 1.32 W/(m K), as a mean over directions. That and the figures below may be far off, and count as no values. In our tests, crystals that were too anharmonic mostly came out at 0.4 to 0.9 times their measured conductivities, but CuI at 4 times. The force constants were fitted to the forces in 100 randomly displaced supercells, with Born charges found by perturbation theory with r²SCAN.", "By direction, the solution came to 1.64 W/(m K) along a, 0.99 along b and 1.31 along c, and its principal values are 0.99, 1.30 and 1.68. The lowest lies along b.", "The heat capacity is 2.04 MJ/(m³ K). In displacements as large as classical thermal motion's, the cubic forces are 22% of the harmonic ones. The strongest bonds set that figure, which says little of a loosely held atom. Over all the modes, most of which carry little heat, the phonons' widths are on average 12.4% of their frequencies, and would be 5.7% without four-phonon scattering. Four-phonon collisions make 38% of the scattering of those that carry the heat.", "Half of the heat is carried by phonons below 49 cm⁻¹, and nine tenths below 239, in a spectrum that reaches 597 and whose widest gap runs from 320 to 372. Half is carried by free paths of over 2.6 nm, in modes that hold 1.6% of the heat capacity. Half is carried by phonons that are faster than 2.6 km/s, and half by those that live longer than 0.83 ps. These medians follow whichever modes still carry the heat, so more scattering can raise them.", "By frequency, in steps of 50 cm⁻¹ from zero, the shares of the heat are 50, 20, 7, 9, 5, 3, 0, 1 and 2%, with 3% above 450. By branch, counted from the lowest at each wavevector, the first 6 carry 27, 23, 6, 3, 3 and 2%, and the other 36 together 37%.", "These are the 8 modes with the largest shares of the heat on this mesh of 630 wavevectors, each with its number of equivalent wavevectors, its frequency, speed and lifetime, and their joint share: branch 1 at q = (0, 1/9, 1/7), ×4, 21 cm⁻¹, 6.0 km/s, 4.8 ps, 3.3%; branch 2 at q = (0, 0, 1/7), ×2, 20 cm⁻¹, 6.5 km/s, 6.3 ps, 3.1%; branch 1 at q = (0, 0, 1/7), ×2, 17 cm⁻¹, 2.8 km/s, 27 ps, 2.4%; branch 1 at q = (0, 2/9, 1/7), ×4, 24 cm⁻¹, 5.4 km/s, 5.2 ps, 2.4%; branch 2 at q = (1/5, 1/9, 0), ×4, 30 cm⁻¹, 4.8 km/s, 4.9 ps, 2.4%; branch 2 at q = (1/5, 1/9, −1/7), ×4, 36 cm⁻¹, 6.0 km/s, 3.2 ps, 2.4%; branch 2 at q = (1/5, 0, −1/7), ×2, 32 cm⁻¹, 4.4 km/s, 9.0 ps, 2.3%; branch 1 at q = (1/5, 0, −1/7), ×2, 18 cm⁻¹, 2.7 km/s, 18 ps, 1.7%. The modes nearest Γ also stand for the longer waves that the mesh misses, so their shares, and those of the lowest frequencies, depend on the mesh. The four-phonon rates are sampled at random, so the lifetime and share of a mode that is scattered mostly that way can be far off.", "It would be 78% higher without four-phonon scattering, the same with one isotope of each element, and the same by relaxation times, which treat every collision as resisting the flow. The rise without four-phonon scattering is more than those collisions' share suggests, partly since it rests on modes with little other scattering, which are sampled coarsely. Tunnelling between modes gives 38% of it, or 0.50 W/(m K), which is left out of the shares of the heat above. Our own correction for the longest sound waves, which phono3py's mesh samples poorly, gives 7% of the conductivity. In grains of 100 nm, whose walls scatter every phonon, it is 1.23 W/(m K), or 93% as much. That includes 0.50 W/(m K) of tunnelling, which was calculated again with the walls' scattering added to the modes' widths. Of the heat in those grains, tunnelling aside, half is carried below 55 cm⁻¹ and nine tenths below 251, and the lowest three branches carry 50%. With tunnelling, the conductivity within such a grain is 1.52 W/(m K) along a, 0.93 along b and 1.21 along c. Tunnelling isn't calculated again for the mean values without four-phonon scattering and with one isotope of each element, but is held at 0.50 W/(m K).", "By the fitted force constants, the lowest optical mode at Γ is 39 cm⁻¹, with 100% of its kinetic energy on F (55% on F3 and 41% on F2); and the lowest mode of the waves that double the cell, at the zone-boundary point q = (1, 0, 0), is 27 cm⁻¹, moving the atoms mostly along c, with 40% of its kinetic energy on In, 35% on Sr and 25% on F (14% on F2). Under 40 cm⁻¹ the fit can be off by tens of cm⁻¹, and can hide a weak instability. A mode can be low because its atoms are heavy, so these shares needn't show which atom is held most loosely.", "At 300 K its phonons are strongly damped. Heat then also shifts their frequencies, which is left out, and can change the value by a third or more.", "A separate calculation of its harmonic spectrum, by frozen waves, found no imaginary mode at its own wavevectors."]}, "run_times": {"this_property": ["Drawing of randomly displaced supercells: 2 s on 4 vCPUs (Intel Xeon).", "r²SCAN single point, 56 runs: from 6 s (70 atoms, 4 k-points) to 14 s (70 atoms, 2×2×2 k-mesh) on 16 vCPUs (AMD EPYC), summing to 8.6 min.", "r²SCAN single point, 48 runs: from 12 s (42 atoms, 4 k-points) to 24 s (42 atoms, 2×2×2 k-mesh) on 4 vCPUs (AMD EPYC), summing to 13 min.", "r²SCAN DFPT permittivity and Born charges with their ground state (14 atoms, 45 k-points, further k-points of its own for the field's response): 11 s on 16 vCPUs (AMD EPYC).", "phono3py and FourPhonon, phonon Boltzmann transport with three-phonon scattering and randomly sampled four-phonon processes, after a fit of force constants to given forces (14 atoms, 630 three-phonon q-points): 5.5 min on 16 vCPUs (AMD EPYC).", "Together these used 4.7 vCPU-hours."]}}